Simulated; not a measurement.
{"material": "amorphous Hf₇₉Al₂₁ oxynitride with 7% N", "nominal_atomic_percent": {"Al": 7.42, "Hf": 27.91, "N": 4.53, "O": 60.15}, "how_its_cells_were_made": "The learned potential PET-MAD-S 1.6 cooled 6 melts of about 100 atoms (starting temperature 4300 to 4500 K) at 94 to 99 K/ps, with its pressure corrected to DFT's, to 45% of their starting temperature, and then to 300 K in a few ps. VASP, in r²SCAN+rVV10 without spin, then relaxed each glass's atoms and volume at 0 K. Springs kept the hot anions from pairing. So fast a quench leaves more disorder than a real glass has, and the composition may really crystallise or unmix.", "cell": "Number 4 of 6. One cell's values scatter about the glass's.", "atoms_in_the_cell": {"Al": 8, "Hf": 28, "N": 4, "O": 62}, "structure": {"method": "A learned potential's quench, last relaxed in r²SCAN+rVV10 by our DFT code.", "cubic_cell_side_angstrom": 10.817, "positions_angstrom": {"Al": [[9.71, 1.2, 3.43], [9.35, 0.01, 9.69], [10.14, 8.06, 8.52], [5.38, 7.19, 3.49], [5.29, 10.4, 0.08], [10.67, 9.07, 0.67], [5.35, 6.78, 6.23], [9.74, 8.61, 3.68]], "Hf": [[10.47, 2.52, 9.09], [5.85, 5.17, 1.27], [2.23, 0.04, 7.7], [6.67, 2.63, 9.45], [0.66, 2.26, 5.77], [5.95, 10.7, 7.14], [4.33, 2.12, 1.59], [7.86, 8.14, 1.06], [0.67, 3.22, 1.95], [3.65, 5.15, 9.75], [6.56, 10.22, 3.25], [10.48, 6.0, 10.4], [8.15, 2.88, 6.5], [0.91, 6.47, 2.43], [2.49, 8.02, 10.43], [1.98, 0.81, 10.72], [0.85, 5.23, 7.3], [7.45, 5.82, 9.28], [6.45, 4.57, 4.51], [3.87, 9.35, 5.09], [5.34, 8.08, 9.02], [3.47, 2.76, 7.67], [1.14, 7.89, 5.6], [3.27, 4.87, 4.52], [1.59, 10.76, 3.09], [7.42, 2.12, 1.74], [9.52, 10.59, 6.39], [4.63, 1.71, 4.72]], "N": [[6.02, 1.61, 0.27], [5.72, 1.33, 2.88], [0.29, 7.98, 10.1], [3.98, 0.86, 6.8]], "O": [[7.13, 7.93, 9.92], [0.78, 2.64, 0.01], [10.07, 7.95, 1.88], [9.2, 6.59, 8.66], [10.44, 10.33, 3.44], [2.58, 4.59, 8.09], [4.83, 4.93, 5.85], [6.31, 2.7, 5.44], [1.12, 10.19, 1.17], [2.16, 7.68, 1.59], [4.19, 4.05, 0.71], [4.7, 5.58, 3.09], [1.94, 5.85, 10.56], [1.73, 4.71, 3.09], [6.43, 6.97, 1.98], [4.4, 8.73, 10.71], [0.79, 0.29, 6.2], [10.11, 8.86, 5.54], [9.57, 1.6, 7.52], [6.86, 3.91, 2.57], [8.71, 1.68, 10.01], [2.45, 9.14, 6.64], [3.51, 7.06, 8.92], [10.71, 5.08, 1.37], [6.84, 1.61, 7.72], [10.81, 7.13, 4.05], [9.61, 2.51, 2.16], [4.07, 3.21, 3.5], [4.97, 8.88, 3.37], [2.62, 3.12, 5.65], [3.09, 1.58, 9.26], [9.13, 9.79, 0.25], [5.72, 10.18, 9.1], [10.52, 3.9, 6.39], [9.46, 9.68, 8.27], [3.97, 7.23, 5.03], [3.81, 0.3, 0.77], [6.47, 6.65, 4.81], [0.48, 7.23, 7.42], [5.42, 6.07, 10.29], [5.54, 10.64, 5.05], [0.25, 0.54, 9.51], [7.12, 4.18, 10.72], [7.94, 3.97, 8.25], [8.05, 8.78, 3.2], [2.23, 1.78, 1.81], [3.22, 0.37, 4.12], [7.65, 10.3, 6.17], [0.68, 1.83, 3.7], [1.36, 2.22, 7.73], [4.91, 3.59, 8.83], [8.17, 4.46, 5.33], [6.51, 9.75, 1.23], [2.0, 9.0, 4.06], [8.16, 0.64, 2.85], [2.33, 9.86, 9.44], [9.39, 1.61, 5.13], [6.15, 6.47, 7.82], [1.77, 5.9, 5.62], [8.58, 6.3, 0.29], [5.18, 8.66, 6.87], [10.75, 4.53, 9.06]]}}, "density": {"method": "The volume that VASP's r²SCAN+rVV10 gave after the learned potential's quench.", "known_error": "It was 4% from the measured density (root mean square) in 45 oxide glasses and dense films.", "g_per_cm3": 8.21}, "thermal_conductivity": {"method": "Calculated by the harmonic theory of Allen and Feldman, in r²SCAN+rVV10 without spin, by our plane-wave PAW DFT code. That relaxed the cell's atoms again at its volume, to 0.003 eV/Å, and found its force constants by perturbation theory, at 500 eV and Γ. They were interpolated to 4×4×4 wavevectors, with the long-ranged forces of the Born charges. A mode's diffusivity sums its couplings to the others by the heat flux, and we gave that sum's delta function a Gaussian's standard deviation of 1.2 meV, which is four spacings of the lower half of the modes. The modes have Bose–Einstein statistics, and the structure is frozen at every temperature. Anharmonicity, the long free paths of sound waves, any electrons' heat and a film's interfaces are left out.", "known_error": "It usually reads low, and it failed its check on films. For about 55 bulk oxide glasses at room temperature, it gave a median 0.8 of the measured value, and 0.65 to 1.1 for eight in ten. About a quarter of those were measured as diffusivities, which we multiplied by our own heat capacities. For 19 oxide and nitride films the median was 0.8 too, but that range was 0.5 to 1.6, and it predicted the changes between one laboratory's films no better than assuming none. In–Zn and In–Ga–Zn oxides read 0.45 to 0.75, and no oxide of Hf or Zr could be checked. Other temperatures are nearly unchecked, and the cold values can be much lower still, as Si₃N₄'s was at 100 K.", "at_300_k_w_per_m_k": 0.811, "along_x_y_and_z_at_300_k_w_per_m_k": [0.747, 0.83, 0.856], "by_temperature_w_per_m_k": {"100 K": 0.38, "150 K": 0.534, "200 K": 0.655, "250 K": 0.745, "300 K": 0.811, "400 K": 0.894, "500 K": 0.941, "600 K": 0.97}}, "dielectric_response": {"method": "Perturbation theory in r²SCAN+rVV10 by our DFT code, on a shifted 2×2×2 mesh, with the ions' part from the harmonic modes at Γ. One soft mode can dominate that part in a cell.", "known_error": "These weren't themselves checked against measurements. In 356 oxide cells both constants were a median 2% above those of a method in VASP, whose static constant erred by about 25% against measured oxides. That one was 1.6 to 1.8 times too high for five of nine films with much La or Zr, and only 0.4 to 0.6 of the four highest measured constants, those of Nb₂O₅, SrTa₂O₆, LaLuO₃ and a bismuth borate.", "electronic_dielectric_constant": 4.15, "static_dielectric_constant": 19.2, "mean_born_charges_e": {"Al": 2.97, "Hf": 4.83, "N": -2.9, "O": -2.38}}, "run_times": ["r²SCAN+rVV10 relaxation, perturbation theory with a field and Allen–Feldman sums in our DFT code (102 atoms): 888 s on 16 vCPUs (AMD EPYC)."]}